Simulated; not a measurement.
{"formula": "InGaN2", "space_group": "Pmc2_1", "property": "dielectric response", "method": {"name": "r²SCAN perturbation theory, at 0 K", "program": "dft", "known_error": "In our tests against measurements, in r²SCAN, electronic permittivities of main-group and closed-shell compounds were typically 4% too high (65 crystals), and static ones under 20 were 4% off (85, mostly measured at room temperature)."}, "notes": ["In our tests on crystals that have gaps under 1.5 eV and no Pb or Bi, the electronic permittivity was up to 40% off.", "The indices and the reflectance, at normal incidence, hold well below the gap and above the vibrations, and the polarisability is by Clausius and Mossotti's relation. A single permittivity is a mean over directions, and the single index and the reflectance follow from the mean electronic permittivity. The principal indices are listed lowest first, and the birefringence is their spread.", "Tensors have x along a and y in the plane of a and b, and a Born tensor is that of the atom at its site's listed position, with a row for each direction of the field. An element's sites are numbered in the structure's order.", "The listed frequencies are harmonic, at Γ and transverse, with each degenerate set given once. Stability away from Γ wasn't calculated.", "The static permittivity is for a cell that keeps its shape, so it leaves out any part from a piezoelectric strain."], "caution": "Some of these results are doubtful; see the notes after them.", "structure": {"cell": {"a": 3.344, "b": 5.855, "c": 5.452}, "sites": [["In", "2a", 0, 0.1736, 0], ["Ga", "2b", 0.5, 0.3394, 0.499], ["N", "2a", 0, 0.1838, 0.6014], ["N", "2b", 0.5, 0.3573, 0.1423]], "relaxed_in": "r²SCAN", "starting_structure": "an ordered model of a disordered alloy, made by putting other elements into a structure from the Materials Project or the Crystallography Open Database and relaxing it with the learned potential PET-OMat"}, "values": {"static_permittivity": 11.8, "electronic_permittivity": 6.72, "ionic_permittivity": 5.04, "refractive_index": 2.59, "principal_refractive_indices": [2.582, 2.589, 2.603], "birefringence": 0.021, "reflectance_below_the_gap": 0.196, "electronic_polarisability_Å3_per_formula_unit": 8.36, "static_permittivity_tensor": [[11.7, 0, 0], [0, 11.2, 0], [0, 0, 12.4]], "electronic_permittivity_tensor": [[6.67, 0, 0], [0, 6.7, 0], [0, 0, 6.78]], "born_charges_e": [{"site": "In", "mean": 2.88, "tensor": [[2.74, 0, 0], [0, 2.85, 0.08], [0, -0.11, 3.04]]}, {"site": "Ga", "mean": 2.75, "tensor": [[2.82, 0, 0], [0, 2.66, 0.11], [0, -0.12, 2.76]]}, {"site": "N1", "mean": -2.8, "tensor": [[-2.96, 0, 0], [0, -2.67, 0.08], [0, 0.07, -2.77]]}, {"site": "N2", "mean": -2.82, "tensor": [[-2.6, 0, 0], [0, -2.83, 0.15], [0, 0.15, -3.04]]}], "infrared_active_frequencies_cm-1": [107, 141, 155, 193, 247, 271, 292, 479, 487, 511, 519, 525, 550, 600, 622, 646, 662], "permittivity_that_each_adds": [0.0, 0.0, 0.01, 0.11, 0.05, 0.0, 0.0, 1.56, 1.64, 1.38, 0.07, 0.01, 0.02, 0.09, 0.04, 0.04, 0.01], "other_optical_frequencies_cm-1": [92, 130, 495, 521], "highest_polar_longitudinal_frequency_cm-1": 683}, "ground_state": {"method": "r²SCAN", "program": "dft", "energy_above_hull_meV_per_atom": 33, "magnetic_order": "none"}, "notes_on_the_results": {"notes": ["The k-mesh may be coarse for the vibrations. It wasn't refined further, since a small error in their forces would change the static permittivity by under 4%.", "The least direct gap is only 0.85 eV in r²SCAN, whose gaps are usually too narrow, so the electronic permittivity and the figures that follow from it may be too large. In our tests r²SCAN's ε∞ was 7% above measurement in GaAs, but 29% in Cu₂O, whose band edge has d states.", "Of the 5.04 that the ions add to the mean permittivity, 1.64 comes from the vibration at 487 cm⁻¹ (kinetic energy 85% N and 11% Ga), 1.56 from that at 479 cm⁻¹ (87% N) and 1.38 from that at 511 cm⁻¹ (86% N and 10% Ga). The lowest vibration that adds 0.1 or more is at 193 cm⁻¹ (57% Ga and 38% In), and adds 0.11. The polar vibrations' mean frequency, weighted by what each adds and taken over inverse squares, is 462 cm⁻¹. That leaves out those under 193 cm⁻¹, which together add only 0.02.", "The lowest optical vibration's kinetic energy is 92% In, and the highest one's 98% N.", "The remaining notes are on the crystal's structure and ground state.", "At its size, the gap in r²SCAN is typically 20 to 40% too narrow, by our tests, and can be under half the real one."]}, "run_times": {"this_property": ["r²SCAN DFPT Γ-point phonons, permittivity and Born charges with their ground state (8 atoms, 224 k-points, further k-points of its own for the field's response): 33 s on 16 vCPUs (AMD EPYC)."]}}